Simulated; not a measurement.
{"formula": "Li2EuSiO4", "space_group": "P3_121", "property": "phonon spectrum", "method": {"name": "harmonic phonons by finite displacements in r²SCAN", "program": "The DFT code for the forces and phonopy 4.13 for the interpolation, with our own scripts for the force constants and sums", "known_error": "In our tests of r²SCAN on magnetic insulators, mostly with a U, the highest optical frequency at Γ, without any longitudinal shift, was typically 1% from the measured one and at worst 35% (17 crystals), and the entropy, which lacks the spins' part, up to 22% too low (4)."}, "notes": ["The force constants are from frozen waves at 4 distinct wavevectors, on a superlattice that is at least 10 Å across.", "The sums over the modes are given whether or not the crystal survives to each temperature, and leave out anharmonicity, thermal expansion and the spins' part.", "An instability between the calculated wavevectors could be missed, as could a weak one to a uniform strain.", "The Debye temperature is that of a Debye spectrum with the same mean frequency, and can lie far from the usual one, which rests on the sound waves.", "The dispersion's lines are in the reciprocal axes of the conventional cell, and run from Γ up to the wave that doubles the primitive cell. A point with * is interpolated, which is least sure for the lowest branches, and can make a real mode imaginary. Without the LO–TO splitting, its longitudinal modes may be too low at ζ = 0, and any interpolated point is less sure.", "The remaining notes are on the crystal's structure and ground state.", "r²SCAN can make the volume of a compound of divalent Eu 5% too small.", "r²SCAN puts europium's filled 4f states too high, so the real gap may be much wider than r²SCAN's.", "r²SCAN can choose the wrong magnetic order, or give one to a crystal that really has none."], "caution": "Some of these results are doubtful; see the notes after them.", "structure": {"cell": {"a": 5.005, "c": 12.415}, "sites": [["Li", "6c", 0.0721, 0.4071, 0.4208], ["Eu", "3a", 0.4186, 0, "1/3"], ["Si", "3b", 0.2786, 0, "5/6"], ["O", "6c", 0.035, 0.4869, 0.0601], ["O", "6c", 0.0674, 0.7596, 0.4965]], "relaxed_in": "r²SCAN", "starting_structure": "a calculated one from the Materials Project"}, "values": {"has_imaginary_modes": false, "highest_frequency_cm-1": 949, "optical_frequencies_at_gamma_cm-1": [78, 78, 78, 88, 122, 122, 155, 156, 156, 164, 174, 174, 182, 203, 203, 234, 236, 241, 241, 272, 272, 305, 305, 344, 349, 367, 367, 375, 375, 382, 391, 396, 396, 408, 408, 409, 427, 427, 430, 432, 456, 456, 474, 474, 476, 502, 519, 519, 519, 532, 532, 536, 541, 541, 554, 578, 578, 812, 817, 817, 855, 862, 862, 887, 893, 893, 893, 948, 948], "frequencies_at_zone_boundary_cm-1": {"A": [45, 46, 47, 47, 80, 80, 94, 94, 128, 154, 156, 156, 168, 168, 178, 184, 206, 206, 234, 234, 249, 249, 265, 284, 299, 321, 321, 362, 362, 369, 371, 379, 379, 387, 397, 397, 410, 410, 411, 427, 427, 430, 452, 459, 459, 469, 479, 479, 512, 512, 518, 528, 528, 531, 531, 540, 546, 573, 573, 575, 814, 814, 818, 862, 862, 862, 889, 889, 896, 932, 932, 948], "L": [80, 88, 89, 90, 92, 99, 110, 113, 122, 162, 177, 182, 191, 203, 203, 213, 215, 218, 220, 223, 240, 245, 248, 250, 256, 265, 307, 342, 349, 354, 363, 370, 371, 384, 388, 395, 405, 406, 410, 423, 431, 438, 443, 459, 466, 480, 482, 483, 502, 516, 518, 526, 530, 540, 551, 554, 555, 570, 572, 594, 823, 825, 829, 868, 876, 882, 893, 898, 914, 917, 923, 946], "M": [82, 85, 86, 92, 94, 98, 110, 113, 121, 162, 182, 190, 191, 194, 203, 206, 210, 215, 226, 236, 236, 243, 245, 249, 263, 270, 300, 343, 343, 359, 361, 371, 371, 384, 391, 394, 403, 406, 413, 421, 433, 435, 440, 463, 466, 478, 484, 485, 502, 506, 519, 530, 536, 542, 544, 549, 561, 568, 573, 594, 823, 825, 829, 868, 875, 884, 891, 902, 910, 919, 925, 944]}, "dispersion_cm-1": {"(ζ, 0, 0)": {"ζ = 0": [0, 0, 0, 78, 78, 78, 88, 122, 122, 155, 156, 156, 164, 174, 174, 182, 203, 203, 234, 236, 241, 241, 272, 272, 305, 305, 344, 349, 367, 367, 375, 375, 382, 391, 396, 396, 408, 408, 409, 427, 427, 430, 432, 456, 456, 474, 474, 476, 501, 519, 519, 519, 532, 532, 536, 541, 541, 554, 578, 578, 812, 817, 817, 855, 862, 862, 887, 893, 893, 893, 948, 948], "ζ = 1/4*": [53, 63, 77, 84, 87, 93, 95, 119, 121, 158, 173, 174, 180, 183, 188, 194, 200, 206, 230, 231, 240, 245, 255, 263, 278, 293, 310, 346, 357, 363, 371, 374, 378, 386, 392, 399, 404, 410, 411, 426, 431, 434, 444, 452, 464, 467, 473, 481, 502, 512, 525, 527, 533, 537, 542, 552, 553, 567, 569, 581, 816, 823, 824, 861, 872, 879, 889, 895, 904, 909, 933, 935], "ζ = 1/2": [82, 85, 86, 92, 94, 98, 110, 113, 121, 162, 182, 190, 191, 194, 203, 206, 210, 215, 226, 236, 236, 243, 245, 249, 263, 270, 300, 343, 343, 359, 361, 371, 371, 384, 391, 394, 403, 406, 413, 421, 433, 435, 440, 463, 466, 478, 484, 485, 502, 506, 519, 530, 536, 542, 544, 549, 561, 568, 573, 594, 823, 825, 829, 868, 875, 884, 891, 902, 910, 919, 925, 944]}, "(ζ, ζ, 0)": {"ζ = 0": [0, 0, 0, 78, 78, 78, 88, 122, 122, 155, 156, 156, 164, 174, 174, 182, 203, 203, 234, 236, 241, 241, 272, 272, 305, 305, 344, 349, 367, 367, 375, 375, 382, 391, 396, 396, 408, 408, 409, 427, 427, 430, 432, 456, 456, 474, 474, 476, 501, 519, 519, 519, 532, 532, 536, 541, 541, 554, 578, 578, 812, 817, 817, 855, 862, 862, 887, 893, 893, 893, 948, 948], "ζ = 1/3*": [84, 84, 89, 95, 95, 97, 109, 114, 114, 184, 184, 191, 195, 195, 210, 212, 212, 219, 219, 228, 231, 246, 246, 247, 260, 274, 274, 339, 357, 357, 366, 366, 373, 388, 391, 391, 398, 398, 427, 427, 429, 433, 454, 454, 468, 476, 476, 480, 504, 507, 518, 518, 530, 530, 549, 549, 566, 581, 583, 583, 828, 828, 832, 871, 871, 886, 904, 913, 915, 915, 927, 927], "ζ = 1/2": [82, 85, 86, 92, 94, 98, 110, 113, 121, 162, 182, 190, 191, 194, 203, 206, 210, 215, 226, 236, 236, 243, 245, 249, 263, 270, 300, 343, 343, 359, 361, 371, 371, 384, 391, 394, 403, 406, 413, 421, 433, 435, 440, 463, 466, 478, 484, 485, 502, 506, 519, 530, 536, 542, 544, 549, 561, 568, 573, 594, 823, 825, 829, 868, 875, 884, 891, 902, 910, 919, 925, 944]}, "(0, 0, ζ)": {"ζ = 0": [0, 0, 0, 78, 78, 78, 88, 122, 122, 155, 156, 156, 164, 174, 174, 182, 203, 203, 234, 236, 241, 241, 272, 272, 305, 305, 344, 349, 367, 367, 375, 375, 382, 391, 396, 396, 408, 408, 409, 427, 427, 430, 432, 456, 456, 474, 474, 476, 501, 519, 519, 519, 532, 532, 536, 541, 541, 554, 578, 578, 812, 817, 817, 855, 862, 862, 887, 893, 893, 893, 948, 948], "ζ = 1/4*": [24, 24, 44, 64, 67, 87, 92, 109, 126, 155, 156, 156, 166, 171, 177, 189, 192, 214, 231, 234, 240, 256, 261, 280, 301, 311, 333, 357, 364, 369, 373, 377, 381, 390, 393, 399, 409, 410, 410, 425, 429, 429, 446, 453, 458, 470, 477, 478, 504, 518, 518, 523, 528, 534, 534, 537, 546, 559, 575, 581, 813, 815, 818, 859, 862, 863, 887, 891, 895, 905, 947, 948], "ζ = 1/2": [45, 46, 47, 47, 80, 80, 94, 94, 128, 154, 156, 156, 168, 168, 178, 184, 206, 206, 234, 234, 249, 249, 265, 284, 299, 321, 321, 362, 362, 369, 371, 379, 379, 387, 397, 397, 410, 410, 411, 427, 427, 430, 452, 459, 459, 469, 479, 479, 512, 512, 518, 528, 528, 531, 531, 540, 546, 573, 573, 575, 814, 814, 818, 862, 862, 862, 889, 889, 896, 932, 932, 948]}}, "density_of_states": {"bin_width_cm-1": 50, "percent_of_modes": [0, 8, 4, 9, 10, 5, 3, 11, 10, 7, 11, 6, 0, 0, 0, 0, 4, 6, 6]}, "mean_frequency_cm-1": 425, "mean_frequency_by_element_cm-1": {"Li": 438, "Eu": 107, "Si": 579, "O": 459}, "debye_temperature_of_the_mean_frequency_K": 815, "widest_gap_cm-1": 218, "branch_groups": [{"branches": 9, "range_cm-1": [0, 128], "kinetic_energy_percent": {"Eu": 90}}, {"branches": 39, "range_cm-1": [154, 486], "kinetic_energy_percent": {"O": 57, "Li": 32}}, {"branches": 12, "range_cm-1": [501, 594], "kinetic_energy_percent": {"O": 45, "Li": 43, "Si": 11}}, {"branches": 3, "range_cm-1": [812, 832], "kinetic_energy_percent": {"O": 97}}, {"branches": 9, "range_cm-1": [855, 949], "kinetic_energy_percent": {"O": 56, "Si": 44}}], "zero_point_energy_meV_per_atom": 79.0, "vibrational_free_energy_meV_per_atom": {"50 K": 79, "100 K": 78, "200 K": 70, "298 K": 56, "600 K": -20, "1000 K": -175}, "vibrational_entropy_J_per_K_mol_atoms": {"50 K": 1.1, "100 K": 3.9, "200 K": 10.6, "298 K": 16.8, "600 K": 31.0, "1000 K": 42.9}, "isochoric_heat_capacity_J_per_K_mol_atoms": {"50 K": 2.3, "100 K": 6.4, "200 K": 13.4, "298 K": 17.5, "600 K": 22.4, "1000 K": 24.0}, "isochoric_specific_heat_at_298_K_J_per_g_K": 0.544, "mean_on_site_force_constant_N_per_m": {"Li": 83, "Eu": 131, "Si": 713, "O": 258}, "rms_displacement_along_one_axis_at_298_K_Å": {"Li": 0.1, "Eu": 0.077, "Si": 0.064, "O": 0.082}, "rms_displacement_along_one_axis_at_0_K_Å": {"Li": 0.078, "Eu": 0.034, "Si": 0.041, "O": 0.056}, "rms_displacement_by_axis_at_298_K_Å": {"Li": {"c": 0.1, "perpendicular to c": 0.1}, "Eu": {"c": 0.075, "perpendicular to c": 0.078}, "Si": {"c": 0.064, "perpendicular to c": 0.064}, "O": {"c": 0.083, "perpendicular to c": 0.082}}}, "ground_state": {"method": "r²SCAN", "program": "dft", "energy_above_hull_meV_per_atom": 0, "magnetic_order": "ferromagnetic"}, "notes_on_the_results": {"notes": ["With so small a gap the electrons are smeared by 0.15 eV, as a metal's are, which can put some of them across it.", "The band gap in r²SCAN is too small for Born charges, so the LO–TO splitting is left out near Γ, and the top of each band of modes may be too low. So may the highest frequency, and any gap between the bands may be too wide or not be real.", "The zone's boundary is listed only where a wave doubles the cell. The softest mode there has 69% of its kinetic energy on Eu and 19% on O, and moves the atoms mostly perpendicular to c. Eu moves furthest.", "The forces are those of its calculated ferromagnetic order at 0 K."]}, "run_times": {"this_property": ["r²SCAN single point, 112 runs (spin-polarised): from 35 s (24 atoms, 256 k-points) to 3.8 min (48 atoms, 128 k-points) on 16 vCPUs (AMD EPYC), summing to 4.4 h.", "phonopy, phonon spectrum and thermal properties from given force constants (24 atoms): 3 s on 4 vCPUs (Intel Xeon).", "phonopy, phonon density of states from given force constants (24 atoms): 2 s on 4 vCPUs (Intel Xeon).", "phonopy, phonon dispersion from given force constants (24 atoms): 1 s on 4 vCPUs (Intel Xeon).", "Together these used 70 vCPU-hours."]}}